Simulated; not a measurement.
{"molecule": "SeH(NEt2)", "what": "The cross section and rate for the ionisation of (diethylamido)hydridoselenium by electrons, with its polarisability, in the gas", "formula": "C4H11NSe", "ligands": {"NEt2": "diethylamido"}, "about": "Each species is calculated as one molecule in vacuum, in its lowest form found. Molecules are chosen to fill series, and some have never been made.", "series": ["The ions of MH(NEt2), in the gas", "The ions of Se(NEt2)X, in the gas", "The ions of SeHX, in the gas"], "method": {"structure": "The lowest form found of the neutral, a singlet, from starts that the learned potential OrbMol-v2 proposed. It was relaxed in ωB97X-D3(BJ), in PySCF.", "cross_section": "The binary-encounter-Bethe (BEB) model of Kim and Rudd (Phys. Rev. A 50, 3954), a formula with no fitted constant, on the binding and kinetic energies of Hartree–Fock orbitals from PySCF 2.15.1. Those are in def2-TZVP. The level with the largest share (98%) of the orbital that ωB97X-D3(BJ)'s ion lacks is moved to ωB97M-V's vertical ionisation energy, as is any that lies above that, and the others keep Hartree–Fock's energies, which are often too deep. The rates depend strongly on those levels, so they're rougher than the peak. It's the total over all the ions that a collision gives, but leaves out excitation followed by autoionisation. Orbitals of like energies are listed together. Atoms beyond Ne have that basis uncontracted, and SBKJC core potentials, after Huo and Kim (Chem. Phys. Lett. 319, 576). Ionisation from those cores is left out.", "on_G₀W₀'s_levels": "The same sum, on ωB97X-D3(BJ)'s orbitals in that basis, with their binding energies from PySCF's G₀W₀ (density-fitted, by analytic continuation), and with no level moved. Each estimates a band of the photoelectron spectrum, without spin–orbit coupling, though beyond about 20 eV a real band often breaks up into satellites. Levels that DFT puts deeper than 40 eV only keep DFT's energies, and are marked so. A level's make-up is Löwdin's, in the free atoms' orbitals.", "dipole_and_polarisability": "ωB97M-V without its VV10 term, in PySCF, with all electrons in x2c-TZVPPall and diffuse functions. The polarisability is the electronic part alone, from the dipole in small static fields."}, "checks_against_measurements": ["On 13 measured peak cross sections of main-group molecules (etchants, CO2 and halides of Si, Ga, Ge and Sn), BEB on Hartree–Fock's levels is off by a mean of 1.54 Å² (20.6%), and it misses the limits that were set beforehand (20% in values, 50% in their differences, and 85% of those with the right sign). Its mean signed error is -9.8%, and its largest is 3.71 Å². Its differences between related molecules are 38% off, and 10 of the 11 that are clearly not zero have the right sign. On those 13, BEB on G₀W₀'s levels is off by 22.7%, and misses the limits too. On 7 more (alcohols, oxides of nitrogen and C2H2), which are too few to judge, the two are off by 12.5% and 20.6%, or 16.1% and 19.5% with a rough value for SiMe4.", "The rates, and the cross sections away from the peak, aren't checked.", "On 240 measured photoelectron bands up to 20 eV, of 50 small closed-shell molecules with no metal (matched in order), G₀W₀ is off by a mean of 0.24 eV (1.6%) and at most 1.0 eV, which passes the limit of 3% that was set beforehand. On 58 measured first bands of closed shells, many with heavy atoms, G₀W₀ is off by a mean of 0.15 eV (1.3%) and at most 0.5 eV, which passes the limit of 3% that was set beforehand. Radicals' aren't checked.", "On 16 measured polarisabilities (of hydrides, halides, three metallocenes and OsO4), ωB97M-V is off by a mean of 0.31 Å³ (3.6%), which passes the limit of 6% that was set beforehand, as do its trends. It had no case like this one, so this counts as unchecked."], "vertical_ionisation_energy_eV": {"ωB97M-V": 8.77, "PBE0-D3(BJ)": 8.62, "r²SCAN-D4": 8.5, "B2GP-PLYP-D3(BJ)": 8.78, "CCSD(T)": 8.87}, "Hartree–Fock_orbitals_[binding_eV,kinetic_eV,electrons]": [[9.2, 18.2, 2], [10.2, 41.4, 2, "moved to the ionisation energy"], [11.9, 26.4, 2], [13.1, 31.4, 2], [13.4, 36.5, 2], [13.9, 26.7, 2], [13.9, 30.5, 2], [14.2, 26.5, 2], [15.1, 27.5, 2], [16.1, 31.6, 2], [16.4, 25.0, 2], [17.4, 30.3, 2], [17.6, 24.4, 2], [21.2, 32.4, 2], [22.7, 37.3, 2], [24.8, 23.7, 2], [26.6, 32.8, 2], [28.1, 36.1, 2], [33.2, 43.3, 2], [305.7, 435.9, 8], [423.8, 602.0, 2]], "BEB_cross_section_Å²": {"10 eV": 0.372, "12 eV": 1.14, "15 eV": 2.82, "20 eV": 6.61, "30 eV": 12.1, "50 eV": 16.6, "70 eV": 17.4, "100 eV": 16.8, "200 eV": 13.1, "500 eV": 7.6, "1000 eV": 4.58}, "its_peak": {"eV": 71, "Å²": 17.4}, "BEB_rate_coefficient_for_Maxwellian_electrons_m³_per_s": {"kT = 2 eV": {"value": 5.9e-16, "with_the_methods'_highest_and_lowest_ionisation_energies": [5.8e-16, 6.4e-16]}, "kT = 3 eV": {"value": 4.2e-15, "with_the_methods'_highest_and_lowest_ionisation_energies": [4.1e-15, 4.4e-15]}, "kT = 5 eV": {"value": 2.5e-14, "with_the_methods'_highest_and_lowest_ionisation_energies": [2.5e-14, 2.6e-14]}, "kT = 10 eV": {"value": 1.2e-13, "with_the_methods'_highest_and_lowest_ionisation_energies": [1.2e-13, 1.3e-13]}}, "on_G₀W₀'s_levels": {"G₀W₀_levels_[binding_eV,kinetic_eV,electrons,make-up]": [[8.9, 18.6, 2, "95% Se 4p"], [9.1, 42.8, 2, "65% N 2p, 21% H 1s"], [11.5, 27.6, 2, "41% Se 4p, 21% H 1s"], [12.4, 31.3, 2, "54% C 2p, 43% H 1s"], [12.5, 38.1, 2, "69% C 2p"], [13.2, 30.2, 4, "52% C 2p, 36% H 1s"], [13.4, 24.4, 2, "39% C 2p, 33% H 1s"], [14.2, 28.5, 2, "55% C 2p, 31% H 1s"], [14.9, 31.5, 2, "43% C 2p, 22% N 2p"], [15.3, 25.4, 2, "65% C 2p, 30% H 1s"], [16.1, 30.7, 2, "53% C 2p, 22% N 2p"], [16.3, 24.8, 2, "53% C 2p, 23% H 1s"], [19.1, 33.4, 2, "29% H 1s, 25% C 2p"], [20.3, 38.5, 2, "39% C 2s, 33% H 1s"], [22.0, 29.5, 2, "26% Se 4s, 23% C 2s"], [23.3, 28.4, 2, "32% C 2s, 29% Se 4s"], [24.5, 37.1, 2, "57% C 2s, 24% H 1s"], [28.2, 43.2, 2, "42% N 2s, 23% C 2s"], [279.8, 435.5, 8, "99% C 1s", "DFT's"], [392.6, 601.5, 2, "100% N 1s", "DFT's"]], "BEB_cross_section_Å²": {"10 eV": 0.403, "12 eV": 1.22, "15 eV": 3.31, "20 eV": 7.64, "30 eV": 13.8, "50 eV": 18.4, "70 eV": 19.2, "100 eV": 18.4, "200 eV": 14.2, "500 eV": 8.2, "1000 eV": 4.93}, "its_peak": {"eV": 69, "Å²": 19.2}, "BEB_rate_coefficient_for_Maxwellian_electrons_m³_per_s": {"kT = 2 eV": 6.7e-16, "kT = 3 eV": 4.8e-15, "kT = 5 eV": 2.9e-14, "kT = 10 eV": 1.4e-13}, "agreement": "Its first level, at 8.86 eV, is 1% above ωB97M-V's vertical ionisation energy without its spin–orbit shift. Its peak is 10% above that on Hartree–Fock's levels, and its rate at kT = 3 eV is 14% above theirs."}, "in_ωB97M-V": {"dipole_moment_D": 1.3, "mean_polarisability_Å³": 13.3}, "atoms_in_ωB97X-D3(BJ)_Å": "Se 0.000 0.000 0.000; H 0.111 1.458 -0.258; C 2.891 -0.479 1.402; C 2.772 0.025 -0.028; N 1.605 -0.509 -0.739; C 1.683 -0.276 -2.185; C 0.675 -1.089 -2.983; H 3.832 -0.121 1.850; H 2.059 -0.125 2.027; H 2.891 -1.580 1.421; H 2.776 1.136 -0.049; H 3.657 -0.302 -0.599; H 1.580 0.805 -2.419; H 2.702 -0.567 -2.490; H 0.779 -2.160 -2.753; H 0.845 -0.944 -4.062; H -0.358 -0.788 -2.757", "run_times": ["ωB97X-D3(BJ) relaxations of a neutral species, with its vibrations, and its single points in four functionals and with spin–orbit coupling, and its ions at that structure, its Hartree–Fock orbitals and its dipole in small fields, in PySCF (17 atoms): 544 s on 8 vCPUs (AMD EPYC).", "ωB97X-D3(BJ) single points of a neutral and its cation, with the neutral's Hartree–Fock orbitals and G0W0 levels, in PySCF (17 atoms): 214 s on 4 vCPUs (AMD EPYC)."]}